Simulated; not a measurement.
{"formula": "URuSn", "space_group": "P-62m", "property": "altermagnetism and spin splitting", "method": {"name": "r²SCAN", "program": "dft", "known_error": "Its classing of a given order agreed with a second analysis for all 137 antiferromagnets in our tests, so it is as sure as the calculated order and structure."}, "notes": ["These values belong to the calculated collinear order, which may well not be the real one, and another order would have others.", "The values leave out spin–orbit coupling.", "The remaining notes are on the crystal's structure and ground state.", "A partly filled 5f shell has several states in r²SCAN, and a calculation can end in one that is up to 0.1 eV per atom above the lowest, with another gap and another ranking of the magnetic orders. In our tests, r²SCAN's volumes for metals with moments on uranium ran from 4% too small to 7% too large.", "The moments on uranium are the spins alone, without the orbital moment, which opposes the spin and is usually as large or larger. The real moments on uranium, and their order, may be quite different, and in many such metals they vanish.", "DFT can miss strong correlation in the 5f bands of uranium, so the real states at the Fermi level may be quite different.", "r²SCAN can give a metal moments that are too large, or that the real one lacks, and can choose the wrong order."], "caution": "The crystal's structure or ground state is in some doubt; see the notes after the results.", "values": {"is_altermagnet": false, "largest_spin_moment_within_a_sphere_μB": 2.0}, "structure": {"cell": {"a": 7.34, "c": 4.022}, "sites": [["U", "3f", 0.4183, 0, 0], ["Ru", "1a", 0, 0, 0], ["Ru", "2d", "1/3", "2/3", 0.5], ["Sn", "3g", 0.7489, 0, 0.5]], "relaxed_in": "r²SCAN", "starting_structure": "a calculated one from the Materials Project"}, "ground_state": {"method": "r²SCAN", "program": "dft", "energy_above_hull_meV_per_atom": 0, "magnetic_order": "antiferromagnetic"}, "notes_on_the_results": {"notes": ["In the calculated order, spins are opposed in 2/3 of the U–U pairs at 3.81 Å and in all at 4.02 Å. The real crystal's pattern can be another.", "It isn't an altermagnet, since a translation takes one spin's atoms to the other's, which makes the two spins' bands the same at every k-point. None of the orders that were searched is one.", "The remaining notes are on the crystal's structure and ground state.", "In its magnetic order, a distortion strains the crystal by up to 0.8% and shifts atoms by up to 0.04 Å, which is averaged out in the structure that is given."]}}